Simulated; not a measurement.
{"formula": "BaPd4P2", "space_group": "P4_2/mnm", "property": "relaxed structure and formation energy", "method": {"name": "r²SCAN", "program": "dft", "known_error": "On compounds other than oxides and halides in our tests, it missed measured formation enthalpies by 0.06 eV per atom and volumes by 1.6% on average. Its competing phases and elements may have used any of our builds. Put on one zero, their energies agreed within 0.13 meV per atom in nine of ten, but about one magnetic run in fifty ended in another state."}, "notes": ["A learned potential took the relaxation's first steps, and DFT finished it. No distortion of lower symmetry was looked for, except any that an order of spins or orbitals brings, so the crystal may be unstable against one.", "The hull is built from a list of measured and predicted phases of these elements, in the same method. Most of those were relaxed by a learned potential and then loosely by DFT, which in a few left the potential's cell as it was.", "In our tests the cohesive energies of 22 transition metals missed by 0.4 eV per atom on average, and a compound carries its elements' errors in proportion.", "The states at the Fermi level are averaged over about 0.1 eV.", "The formation energy is relative to bcc Ba, fcc Pd (ferromagnetic in r²SCAN, unlike the real metal; the moments lower that metal by about 10 meV per Pd atom) and black P (measured enthalpies usually start from red P or else from white P, which lies higher)."], "values": {"formation_energy_eV_per_atom": -0.706, "energy_above_hull_meV_per_atom": 70, "cohesive_energy_eV_per_atom": 4.31, "band_gap_eV": 0.0, "states_at_fermi_level_per_eV_per_atom": 0.48, "unenhanced_sommerfeld_coefficient_mJ_per_K2_per_mol_of_atoms": 1.14, "density_g_per_cm3": 8.36, "volume_Å3_per_atom": 17.74, "magnetic_order": "none", "dimensions_of_bonding": 3, "is_polar": false, "nearest_neighbours_Å": {"Pd–P": 2.4, "Ba–P": 3.19}, "neighbours": {"Ba": "6 P (4 at 3.19 and 2 at 3.23 Å) [BaP₆ octahedron, angles 69 to 111°]", "Pd": "3 P (2 at 2.40 and 1 at 2.84 Å, the nearest two 98° apart) and 6 Pd (4 at 2.83, 1 at 2.85 and 1 at 3.08 Å)", "P": "6 Pd (4 at 2.40 and 2 at 2.84 Å) and 3 Ba (2 at 3.19 and 1 at 3.23 Å)"}, "shortest_distances_of_other_pairs_Å": {"Ba–Pd": 3.46, "Ba–Ba": 3.63}, "lowest_mixture_of_other_formulas": [{"formula": "BaPd8P4", "space_group": "I4/m", "share_of_atoms": 0.619, "formation_energy_eV_per_atom": -0.676, "structure_is_by_analogy": true}, {"formula": "BaPd3P", "space_group": "I4_1md", "share_of_atoms": 0.238, "formation_energy_eV_per_atom": -0.837, "structure_is_from": "OQMD"}, {"formula": "BaPdP", "space_group": "P2_1/c", "share_of_atoms": 0.143, "formation_energy_eV_per_atom": -1.107, "structure_is_from": "the Materials Project"}], "energy_above_that_mixture_meV_per_atom": 70}, "structure": {"cell": {"a": 8.271, "c": 3.63}, "sites": [["Ba", "2a", 0, 0, 0], ["Pd", "8i", 0.158, 0.598, 0], ["P", "4f", 0.2761, 0.2761, 0]], "relaxed_in": "r²SCAN", "before_relaxation": {"source": "a guess, made by putting other elements into a known structure and scaling its cell", "space_group": "P4_2/mnm", "cell": {"a": 8.075, "c": 3.819}, "sites": [["Ba", "2a", 0, 0, 0], ["Pd", "8i", 0.1685, 0.5851, 0], ["P", "4f", 0.2752, 0.2752, 0]]}}, "notes_on_the_results": {"notes": ["Through its 6 P, Ba shares edges with 2 Ba and 12 Pd, and corners with 8 Ba (Ba–P–Ba 145°) and 12 Pd. Through its 3 P, Pd shares edges with 3 Ba and 1 Pd, and corners with 3 Ba and 13 Pd (Pd–P–Pd 65 to 148°).", "Another structure of this formula, one from Alexandria in space group Cmmm, lies 36 meV per atom below the crystal. That structure has a formation energy of −0.743 eV per atom and 19.5 Å³ per atom, and is listed with 7 atoms in its primitive cell. On its own mesh of k-points, that structure's gap is zero in r²SCAN.", "No lower state came from starting with parallel spins."]}, "run_times": {"relaxation_and_ground_state": ["The learned potential PET-MAD, first guess at the structure, which DFT may not use (14 atoms): 11 s on 4 vCPUs (AMD EPYC).", "r²SCAN single point, 5 runs (14 atoms): from 14 s (32 k-points, spin-polarised) to 69 s (126 k-points, spin-polarised, light settings) on 4 vCPUs (Intel Xeon), summing to 3.0 min.", "r²SCAN relaxation (14 atoms, 160 k-points, 6 steps): 6 s on 16 vCPUs (AMD EPYC).", "r²SCAN single point with band energies (14 atoms, 192 k-points, bands at 118 k-points): 12 s on 16 vCPUs (Intel Xeon).", "Together these used 17 vCPU-minutes."]}}